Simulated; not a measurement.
{"formula": "CsInTe2", "space_group": "C2/c", "property": "the gap and the moments in a hybrid functional", "method": {"name": "a hybrid functional, starting from the crystal as relaxed in r²SCAN+rVV10", "program": "dft", "settings": {"hybrid": "PBE0"}, "run_in": "PBE0", "as_run": ["The DFT code calculated the crystal as relaxed in r²SCAN+rVV10, with no atom moved, in PBE0, which has 25% exact exchange at every range, with the rest of exchange and correlation from PBE."], "in_general": "Bands and any moments are made self-consistent in the hybrid from the ground state's magnetic order, with atoms held and without spin–orbit coupling. The less a crystal screens, the more exact exchange it needs. In our tests against 125 nonmagnetic solids' measured gaps, HSE06 was mostly nearer where PBE0 gave under 5 eV, which averaged 0.5 too wide. PBE0 was nearer above. Beyond 6.5 eV both fell short. The DFT code gives the levels and the moments, and our own scripts find the band edges among them.", "caveats": ["Spin–orbit coupling, which is left out, may narrow this gap. In our tests on 257 tellurides, pooled over methods from PBE and r²SCAN to hybrids and G₀W₀, it took 0.2 eV off the gap in the median, and up to 0.6."]}, "notes": ["The DFT code calculated the crystal as relaxed in r²SCAN+rVV10, with no atom moved, in PBE0, which has 25% exact exchange at every range, with the rest of exchange and correlation from PBE."], "values": {"band_gap_by_PBE0_in_eV": 2.96}, "structure": {"cell": {"a": 12.387, "b": 12.387, "c": 18.161, "beta": 99.83}, "sites": [["Cs", "8f", 0.0354, 0.1874, 0.3966], ["Cs", "8f", 0.2158, 0.4368, 0.1125], ["In", "8f", 0.1028, 0.1871, 0.6647], ["In", "8f", 0.1463, 0.4368, 0.8334], ["Te", "4e", 0, 0.4209, 0.25], ["Te", "4e", 0, 0.9542, 0.25], ["Te", "8f", 0.0471, 0.3127, 0.9314], ["Te", "8f", 0.2042, 0.0606, 0.5679], ["Te", "8f", 0.2337, 0.188, 0.2513]], "relaxed_in": "r²SCAN+rVV10", "starting_structure": "a measured one from the Crystallography Open Database"}, "notes_on_the_results": {"notes": ["Band gap (PBE0): 2.96 eV, indirect, from the zone-boundary point k = (0.5, 0.5, 0) to Γ. The least direct gap is 2.98 eV, at Γ. Spin–orbit coupling, which is left out, may narrow this gap. In our tests on 257 tellurides, pooled over methods from PBE and r²SCAN to hybrids and G₀W₀, it took 0.2 eV off the gap in the median, and up to 0.6. r²SCAN+rVV10's own gap is 1.91 eV, and direct. Here k is in the reciprocal axes of the conventional cell."]}, "run_times": {"this_calculation": ["PBE0 single point with band energies (32 atoms, 4 k-points, bands at 3 k-points): 58 s on 32 vCPUs (AMD EPYC)."]}}